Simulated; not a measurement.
{"formula": "LaPd7As2", "space_group": "I4/mmm", "property": "electric field gradients and quadrupole couplings", "method": {"name": "r²SCAN", "program": "dft", "known_error": "In our tests on 74 crystals, 83 quadrupole couplings of various elements lay typically 10% from the measured ones, and within 25% four times in five, though small ones can be far off."}, "notes": ["The gradients are for atoms at rest. Vzz is the tensor's principal value of largest size. A coupling is the size of eQVzz/h, for the isotope's tabulated quadrupole moment Q (Stone, IAEA, INDC(NDS)-0833, 2021). A site's number counts its element's sites in the structure's order."], "caution": "Some of these results are doubtful; see the notes after them.", "values": {"sites": {"La": {"Vzz_1e21_V_per_m2": -3.94, "asymmetry": 0.0, "isotope": "139La", "quadrupole_coupling_size_MHz": 19.6, "highest_NQR_line_MHz": 4.2}, "Pd1": {"Vzz_1e21_V_per_m2": null}, "Pd2": {"Vzz_1e21_V_per_m2": null}, "Pd3": {"Vzz_1e21_V_per_m2": null}, "As": {"Vzz_1e21_V_per_m2": 3.59, "asymmetry": 0.0, "Vzz_axis": "along c", "isotope": "75As", "quadrupole_coupling_size_MHz": 27.0, "highest_NQR_line_MHz": 13.5}}}, "structure": {"cell": {"a": 4.172, "c": 20.208}, "sites": [["La", "2a", 0, 0, 0], ["Pd", "2b", 0, 0, 0.5], ["Pd", "4d", 0, 0.5, 0.25], ["Pd", "8g", 0, 0.5, 0.1073], ["As", "4e", 0, 0, 0.3236]], "relaxed_in": "r²SCAN", "starting_structure": "a calculated one from the Alexandria database"}, "ground_state": {"method": "r²SCAN", "program": "dft", "energy_above_hull_meV_per_atom": 76, "magnetic_order": "none"}, "notes_on_the_results": {"notes": ["In 10²¹ V/m², Vzz comes out as −12.9 (asymmetry 0.00) at Pd1, +0.01 (asymmetry 0.00) at Pd2 and −2.29 (asymmetry 0.28) at Pd3. That isn't given as a value, since it's what is left of large parts that cancel, on which our codes have disagreed.", "By Löwdin's projections, As's p orbital along the axis of Vzz holds 1.16 electrons, and the two across it 1.20 each on average. These counts move charge from anions to cations, so they compare only between sites with like neighbours, and to about 0.03 electron. In our tests an imbalance of under 0.2 electron followed the gradient poorly.", "At La, a coarser mesh of k-points may change the gradient by up to a quarter, or by 0.04 × 10²¹ V/m² where it is small."]}, "run_times": {"this_property": ["r²SCAN single point with electric field gradients, 2 runs (10 atoms): 10 s (1,125 k-points) and 15 s (2,304 k-points) on 16 vCPUs (AMD EPYC).", "r²SCAN single point (10 atoms, 576 k-points): 36 s on 4 vCPUs (Intel Xeon).", "Together these used 9.1 vCPU-minutes."]}}